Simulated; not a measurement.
{"formula": "Cs2Cu2Te3", "space_group": "P-1", "property": "refractive index and optical absorption", "method": {"name": "r²SCAN+rVV10 by independent particles, moved to HSE06's gap, without excitons, local fields, phonons or spin–orbit coupling", "program": "dft", "known_error": "In our tests on 54 crystals with direct gaps over 1.2 eV, it missed the refractive index measured below the gap by 3% on average, while Abbe numbers were about a quarter too high, and absorption near the edge was often only half the measured."}, "notes": ["Local fields, which are strong in a molecule or a molecular ion, would lower the index most along its bonds, and can halve the birefringence. If p, d or f levels of Te form a band edge, spin–orbit coupling mixes them, which can brighten a weak or forbidden transition, though not one that parity forbids, and can shrink the spread between polarisations.", "The onsets share the error of HSE06's gap. In our tests on 80 compounds of Cu or Ag, HSE06 missed the measured gap by 0.35 eV on average, and was usually too narrow.", "Coordinates of k are in the reciprocal axes of the conventional cell.", "The remaining notes are on the crystal's structure and ground state.", "r²SCAN+rVV10 puts Cu's and Ag's filled d levels too high, so such a compound's gap is typically 0.6 to 1.1 eV too narrow, and can close."], "caution": "Some of these results are doubtful; see the notes after them.", "structure": {"cell": {"a": 4.572, "b": 6.619, "c": 7.748, "alpha": 82.43, "beta": 77.94, "gamma": 81.81}, "sites": [["Cs", "2i", 0.4594, 0.7724, 0.359], ["Cu", "2i", 0.293, 0.6225, 0.9542], ["Te", "1a", 0, 0, 0], ["Te", "2i", 0.152, 0.3291, 0.2179]], "relaxed_in": "r²SCAN+rVV10", "starting_structure": "a calculated one from the Alexandria database"}, "values": {"refractive_index_at_long_wavelengths": 2.87, "electronic_permittivity": 8.47, "refractive_index_at_589_nm": 3.2, "refractive_index_at_589_nm_by_polarisation": {"at 53° from b": 2.58, "at 51° from c": 2.79, "at 37° from b": 4.2}, "birefringence_at_long_wavelengths": 1.038, "birefringence_at_589_nm": 1.625, "abbe_number": null, "onset_of_direct_absorption_at_1_per_μm_eV": 1.31, "onset_above_band_gap_eV": 0.29, "onset_of_direct_absorption_at_10_per_μm_eV": 1.89, "direct_absorption_at_589_nm_per_μm": 17, "efficiency_of_an_ideal_solar_cell_0.5_μm_thick_by_direct_absorption_percent": 23.7}, "ground_state": {"method": "r²SCAN+rVV10", "program": "dft", "energy_above_hull_meV_per_atom": 71, "magnetic_order": "none"}, "notes_on_the_results": {"notes": ["Every transition is moved up by 0.56 eV, which makes the least direct gap 1.31 eV, as in HSE06. The band gap in HSE06 is 1.02 eV, and without phonons nothing is absorbed between the two.", "The transition across r²SCAN+rVV10's least direct gap, at a point near k = (−0.39, 0.43, 0.05), is weak: its Kane energy 2|p|²/m is 0.14 eV, as a mean over polarisations. The first transition at that point whose mean Kane energy is 1 eV or more lies 0.60 eV higher.", "Some polarisation reaches 1 per μm at 1.31 eV, and at 1.74 eV all of them do, a spread of 0.43 eV. The first polarisation lies at 30° from a and the last at 39° from c, 84° apart.", "Up to 8 eV, the mean ε₂, smoothed by 0.1 eV, has peaks of 7.2 at 2.7 eV and 7.7 at 4.4 eV.", "Light of 589 nm lies above the direct gap, so the index there is the real part of a complex one, which we haven't tested and which can change fast with the wavelength. The mean index doesn't rise from 656 nm to 486, where it is 3.38 and 3.17, so it has no Abbe number.", "The mean indices, the absorption, its onsets and the efficiency are from n and k averaged over the three principal polarisations, whose permittivities are the eigenvalues of the complex tensor. The electronic permittivity is the mean of those eigenvalues in the static limit, and so needn't be the mean index squared. At 589 nm the three polarisations have indices of 2.60, 2.79 and 4.20, and coefficients 4πk/λ of 5.1, 5.4 and 40 per μm. The principal polarisations aren't all linear here, so their indices differ from those of linear ones, which give the birefringence. The onsets that are given for single polarisations are for linear ones, which needn't be these. Where the polarisations differ much, a real film or powder can be far from their mean, depending on its grains' size and orientation.", "Sunlight (AM1.5G) offers 46.9 mA/cm² above the band gap of 1.02 eV, of which a film 500 nm thick on a mirror, with no reflection at its front, absorbs 35.4 by direct transitions. With only the radiative loss of a perfect absorber with that gap, a film's efficiency would be 23.7%.", "Spin–orbit coupling, which is left out, narrows the least direct gap by 0.12 eV, and may move the onsets by as much."]}, "run_times": {"this_property": ["HSE06 single point with band energies (7 atoms, 72 k-points, bands at 6 k-points): 40 s on 16 vCPUs (Intel Xeon).", "r²SCAN+rVV10 single point with independent-particle optics (7 atoms, 160 k-points, 80-point k-mesh for the optics, 92 bands, k·p interpolation between the k-points): 37 s on 16 vCPUs (Intel Xeon).", "r²SCAN+rVV10 single point with independent-particle optics (7 atoms, 160 k-points, 1 k-point for the optics, 12 empty bands): 31 s on 16 vCPUs (Intel Xeon).", "Together these used 29 vCPU-minutes."]}}